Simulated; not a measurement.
{"formula": "SnGe7Te8", "space_group": "R3m", "property": "point defect", "of": {"defect": "Te on Sn's site"}, "method": {"name": "r²SCAN+rVV10 supercell at one k-point, searched from several starting structures in PBEsol, corrected for its size, and set against HSE06's band edges, with the energies from a larger supercell of 128 atoms at four k-points", "program": "VASP 6.6.1, with our DFT code for the band edges and the permittivity, and pydefect 0.10.1 for the correction", "known_error": "This sort of defect wasn't checked systematically, but donors' levels deeper than 0.1 eV were 0.4 eV from measured ones on average, and anion vacancies' 0.6 eV; formation energies were 0.5 eV off for Schottky and Frenkel pairs, nearly all in halides, and a like calculation of neutral oxygen vacancies was 0.8 eV off; those tests had no larger supercell."}, "notes": ["Only the nearest neighbours are listed, so longer bonds may be left out.", "The remaining notes are on the crystal's structure and ground state.", "The ground state's two gaps alone don't show whether spin–orbit coupling has inverted the bands."], "caution": "Some of these results are doubtful; see the notes after them.", "structure": {"cell": {"a": 8.415, "c": 21.837}, "sites": [["Sn", "3a", 0, 0, 0], ["Ge", "3a", 0, 0, 0.4979], ["Ge", "9b", 0.1672, 0.8328, 0.3267], ["Ge", "9b", 0.1662, 0.8338, 0.8279], ["Te", "3a", 0, 0, 0.2611], ["Te", "3a", 0, 0, 0.7614], ["Te", "9b", 0.1619, 0.8381, 0.5923], ["Te", "9b", 0.1685, 0.8315, 0.0964]], "relaxed_in": "r²SCAN+rVV10", "starting_structure": "an ordered model of a disordered alloy, made by putting other elements into a structure from the Materials Project or the Crystallography Open Database and relaxing it with the learned potential PET-OMat"}, "values": {"host_band_gap_eV": 0.56, "stable_charges": null, "transition_levels": [{"charges": "0/-2", "above_valence_band_eV": null, "below_conduction_band_eV": null}], "formation_energy_with_fermi_level_at_valence_band_top_eV": {"0": 1.27, "-2": 1.36}, "formation_energy_with_fermi_level_in_mid_gap_eV": 0.81, "growth_for_these_energies": {"favours_the_defect": "most", "chemical_potentials_from_elements_at_0_K_eV": {"Te": -0.1, "Sn": -0.47}, "in_equilibrium_with": ["the phases into which the crystal would decompose, in its place", "solid GeTe from Alexandria", "solid SnGeTe₃ from Alexandria"]}, "opposite_growth": {"chemical_potentials_from_elements_at_0_K_eV": {"Te": -0.14, "Sn": -0.43}, "in_equilibrium_with": ["the phases into which the crystal would decompose, in its place", "elemental Ge", "solid SnTe from the Materials Project"], "adds_to_formation_energy_eV": 0.08}}, "ground_state": {"method": "r²SCAN+rVV10", "program": "our DFT code", "energy_above_hull_meV_per_atom": 30, "magnetic_order": "none"}, "notes_on_the_results": {"notes": ["Charges from +2 to −2 were calculated, in a supercell of 64 atoms whose images lie 12.1 Å apart. There, at one mean-value k-point, away from Γ, VASP relaxed 19 defect structures with PBEsol, and then, with r²SCAN+rVV10, the best at each charge that the defect held. A relaxation stops, often at its first step in the second functional, once it is predicted to gain under 4 meV more in the first or 8 meV in the second, and that gain is counted. One that runs out of steps may have up to 50 meV left. The size correction (after Kumagai and Oba) uses a static permittivity of 34 to 93 by axis, from our DFT code's perturbation theory with r²SCAN. That functional gives this crystal a direct gap of only 0.38 eV, so the permittivity is a rough one, from a coarse k-mesh that avoids the points of high symmetry.", "Aligned by the mean electrostatic potential, HSE06's valence-band top lies 0.08 eV below r²SCAN+rVV10's, and its conduction-band bottom 0.11 eV above r²SCAN+rVV10's, whose gap is 0.37 eV with the supercell's settings. These values leave out spin–orbit coupling, which narrows the ground state's gap by 0.02 eV. Unless it is said below, a deep level stays put while those edges move, so its depth changes by that edge's shift.", "With r²SCAN+rVV10, VASP also relaxed the states that the first supercell counted, and that come within 1 eV of being stable, in a larger supercell, of 128 atoms whose images lie 16.8 Å apart, and corrected them likewise. That changed their energies by −0.02 eV at +2, +0.10 eV at 0, +0.09 eV at −1 and +0.01 eV at −2. Those relaxations had one k-point, and the energies are from a last single point on a shifted 2×2×2 mesh, which is four k-points. In the first supercell the perfect crystal's atoms relaxed by 0.17 Å (root mean square) from the structure that gives its band edges, and in the larger by only 0.02 Å. So the first move is taken to be an artefact of that cell's one k-point, and those changes include undoing it. The search for the defect's site and structures, and for the charges that it holds, was made in the first cell, so a lower site or state may have been missed, and the bond lengths that are given here are rough. The results include those changes, while the structures and the energy of any state that wasn't run there are the first cell's. Counting from the valence-band top, the first cell alone gave (0/−2) at 0.09 eV. Not all of that is settled.", "The structure changes from the first supercell to the larger, by about 1.1 Å at a charge of −2. That is partly because the crystal's own move is undone. The energy at such a charge is the larger cell's, while any structure that is described for it is the first cell's, which a larger crystal may not have.", "At a charge of 0, it has 6 Te at 2.85 to 3.40 Å, where Sn had 6 Te at 2.98 to 3.23 Å, and lies 0.3 Å off the site. At a charge of −2, it has 2 Te at 2.80 to 3.05 Å and 2 Ge at 2.81 to 3.04 Å, where Sn had 6 Te at 2.98 to 3.23 Å, and lies 1.3 Å off the site, and one Te atom has moved 0.8 Å away from the defect's site.", "These energies put the crystal 30 meV per atom above its competing phases of other formulas, which is within the functional's error, so it is taken as level with them, which narrows the chemical potentials' range or fixes them.", "A state at a charge of +1 isn't counted, since a carrier is too loosely held for this method to be trusted on its energy. An uncounted state may lie as low as the counted ones. That leaves the list of stable charges and the level (0/−2) unsettled.", "By a count of its electrons it could be a donor, but no run at a positive charge gave a state that is counted. r²SCAN's valence band lies above HSE06's, and may cover a donor level. So any level near that band may be wrong, and a positive charge may be stable.", "These numbers aren't settled, and are only for information. The charges that came out stable are 0 and −2. Counted from the valence-band top, the runs put the level (0/−2) at 0.05 eV.", "The remaining notes are on the crystal's structure and ground state.", "In r²SCAN+rVV10, a gap as narrow as this crystal's is often half the real one, or less."]}, "run_times": {"this_property": ["Our DFT code, r²SCAN single point, 2 runs (16 atoms): 9 s (3×3×3 k-mesh) and 27 s (108 k-points) on 4 vCPUs (Intel Xeon 6975P-C).", "Our DFT code, r²SCAN single point with band energies, 4 runs (16 atoms): from 13 s (4×4×4 k-mesh, bands at 3 k-points) to 1.9 min (4×4×4 k-mesh, bands at 50 k-points) on 4 vCPUs, summing to 3.2 min.", "Our DFT code, HSE06 single point with band energies (16 atoms, 50 k-points, bands at 3 k-points): 4.4 min on 16 vCPUs (AMD EPYC).", "Our DFT code, r²SCAN DFPT permittivity and Born charges with their ground state (16 atoms, 25 k-points): 4.3 min on 16 vCPUs (AMD EPYC).", "Our DFT code, r²SCAN DFPT Γ-point phonons with their ground state (16 atoms, 25 k-points): 29 min on 16 vCPUs (AMD EPYC).", "pydefect, finite-size charge corrections, 22 runs: 2 to 5 s each on 4 vCPUs (AMD EPYC), summing to 58 s.", "Its runs, timed or not, include those on the perfect crystal, and any on an element, but not those behind its hull of competing phases."]}}